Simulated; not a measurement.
{"formula": "Y10CoAl3", "space_group": "P6_3/mmc", "property": "a calculation that gave no result", "of": {"calculation": "the spins' linear response", "settings": {"transition": "Curie", "functional": "r2SCAN"}}, "method": {"name": "the spins' linear response, for the crystal as relaxed in r²SCAN", "program": "dft"}, "notes": ["The remaining notes are on the crystal's structure and ground state.", "r²SCAN puts the magnetic metals Cr, Fe and Co too low in energy beside many of their compounds, so one that has been made can seem unstable, most of all where that element is among its competing phases.", "r²SCAN can give a metal moments that are too large, or that the real one lacks, and can choose the wrong order."], "structure": {"cell": {"a": 9.597, "c": 9.586}, "sites": [["Y", "2a", 0, 0, 0], ["Y", "6h", 0.5421, 0.0842, 0.25], ["Y", "12k", 0.2092, 0.4184, 0.0638], ["Co", "2c", "1/3", "2/3", 0.25], ["Al", "6h", 0.8867, 0.7734, 0.25]], "relaxed_in": "r²SCAN", "starting_structure": "a calculated one from the Materials Cloud three-dimensional crystals database, as copied in the data set Massive Atomic Diversity"}, "ground_state": {"method": "r²SCAN", "program": "dft", "energy_above_hull_meV_per_atom": 14, "magnetic_order": "ferrimagnetic"}, "notes_on_the_results": {"notes": ["The calculation in r²SCAN gave no ordering temperature. The response couldn't be completed, as happens where a moment dies on the finer mesh or the state is unstable, so there are no values."]}, "run_times": {"this_calculation": ["r²SCAN single point (28 atoms, 3×3×3 k-mesh, spin-polarised, light settings): 38 s on 4 vCPUs (AMD EPYC).", "r²SCAN single point with exchange couplings, stopped by an error (28 atoms, 162 k-points, spin-polarised): 2.5 min on 32 vCPUs (AMD EPYC).", "Together these used 81 vCPU-minutes."]}}